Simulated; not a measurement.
{"reaction": "Si(NHiPr)(NMe2)3 → Si(NMe2)3 + NHiPr", "what": "Loss of NHiPr from tris(dimethylamino)(isopropylamino)silane as a radical, in the gas", "ligands": {"NHiPr": "isopropylamido", "NMe2": "dimethylamido"}, "about": "Each species is calculated as one uncharged molecule in vacuum, in its lowest form found, whatever its form in a real solid, liquid or vapour. Molecules are chosen to fill series, and some have never been made.", "series": ["Loss of NHiPr from M(NHiPr)(NMe2)3 as a radical, in the gas", "Loss of X from Si(NMe2)3X as a radical, in the gas", "Loss of NHiPr from Si(NHiPr)Z3 as a radical, in the gas"], "method": {"program": "The DFT code, in Gaussian basis sets, with all electrons and scalar relativity (X2C).", "structures": "Shapes, conformers and spins were searched with the learned potential OrbMol-v2. The lowest few of each spin were then relaxed in PBE0-D3(BJ), which also gave the harmonic vibrations. That used x2c-TZVPPall on C and H, and the energies' basis on other atoms.", "energies": "Single points on those structures, each with a search for lower electronic states, in x2c-TZVPPall (quadruple zeta from K on) with added diffuse functions, and with no counterpoise correction. Open shells are unrestricted, and so is a singlet where that lowers it. Each species has the spin that is lowest in ωB97M-V, which is the main method. ωB97M(2) is a double hybrid.", "CCSD(T)": "On restricted Hartree–Fock orbitals, in x2c-TZVPPall, plus MP2's change on going to x2c-QZVPPall with added diffuse functions. Hf to Hg instead have cc-pwCVTZ-PP and cc-pwCVQZ-PP, with core potentials. The valence is correlated, with any shells just under it, and the rest is frozen. It isn't extrapolated to a complete basis.", "thermal_terms": "An ideal gas at 1 bar, of rigid rotors with PBE0-D3(BJ)'s unscaled harmonic vibrations. The entropy of modes under about 100 cm⁻¹ is damped by Grimme's formula. Only one conformer counts, so entropies and free energies of floppy molecules are rough. All the methods share these terms, and the spin–orbit shift.", "charges_and_bond_orders": "Intrinsic charges and spin populations come from the DFT code's own form of intrinsic atomic orbitals, and bond orders are Wiberg–Mayer indices in similar orbitals.", "spin_orbit_coupling": "Only degenerate radicals' first-order lowering is counted, from their PBE0 orbitals, or for a free atom from the DFT code's built-in PBE atom."}, "check_against_measurements": "This reaction counts as unchecked, as the check had too few cases like it. On 36 measured main-group bond enthalpies (nearly all to H, halogens or alkyls, and none of them to Ga or In), ωB97M-V is off by a mean of 10 kJ/mol (3.1%), and passes the marks that were set beforehand.", "check_of_the_search": "Of 139 random reactions that were searched again, with 2.5 times the effort and other random starts, 0 of 263 species and 2 of 32 saddles came out over 4 kJ/mol lower. The largest fall in a barrier was 41 kJ/mol (13%). The reaction enthalpies moved by a mean of 0.1 kJ/mol (0.04%). That leaves out 1 whose repeat hadn't ended.", "products_less_reactants": {"enthalpy_at_298_K_kJ_per_mol": {"ωB97M-V": 453.1, "PBE0-D3(BJ)": 421.9, "r²SCAN-D4": 406.2, "ωB97M(2)": 449.9, "CCSD(T)": 445.6}, "agreement": "The 5 values agree on its sign. They span 47 kJ/mol, or 10% of ωB97M-V's.", "its_parts_kJ_per_mol": {"ωB97M-V electronic energy": 467.6, "spin–orbit shift": 0.0, "PBE0-D3(BJ) zero-point energy": -17.9, "heating to 298 K": 3.4}, "PBE0-D3(BJ)_entropy_at_298_K_J_per_mol_K": 224, "ωB97M-V_Gibbs_energy_at_1_bar_kJ_per_mol": {"298 K": 386, "500 K": 340, "700 K": 294}, "D3(BJ)_dispersion's_part_of_PBE0's_value_kJ_per_mol": 25.9}, "the_broken_bond_in_PBE0-D3(BJ)": {"ligand": "NHiPr", "distances_Å": {"Si–N": 1.715}, "bond_order": 0.83, "relaxed_force_constant_N_per_m": 411, "ligand's_intrinsic_charge_e": -0.36, "ligand's_Bader_charge_e": -0.78, "electronic_energy_to_part_the_unrelaxed_fragments_kJ_per_mol": 449, "their_relaxation_afterwards_kJ_per_mol": {"the rest": -6, "the ligand": -7}}, "ceilings_on_the_rate": {"method": "A rough ceiling, as no path was searched: the equilibrium constant, times the rate at which the two products would rejoin if every collision of hard spheres 5 Å across did so, and at most kT/h. A barrier to rejoining, a change of spin or the need to line up makes the real rate lower, perhaps by powers of ten. It's the forward rate alone, in the high-pressure limit, so a small molecule at a reactor's pressure can be far slower, and a surface far faster. The rates aren't checked against measurements, and an error of 10 kJ/mol changes one 8-fold at 300 °C. The methods share their entropies, whose error can be tenfold too, and isn't in the spread.", "200 °C": {"log10_of_the_rate_per_s": {"ωB97M-V": -28.4, "PBE0-D3(BJ)": -25.0, "r²SCAN-D4": -23.2, "ωB97M(2)": -28.1, "CCSD(T)": -27.6}, "spread_across_methods_in_powers_of_ten": 5.2, "in_ωB97M-V": {"set_by": "the products' parting", "ΔH_kJ_per_mol": 452, "log10_of_the_prefactor_of_exp(−ΔH/RT)_per_s": 21.5}}, "300 °C": {"log10_of_the_rate_per_s": {"ωB97M-V": -19.7, "PBE0-D3(BJ)": -16.9, "r²SCAN-D4": -15.4, "ωB97M(2)": -19.4, "CCSD(T)": -19.0}, "spread_across_methods_in_powers_of_ten": 4.3, "in_ωB97M-V": {"set_by": "the products' parting", "ΔH_kJ_per_mol": 451, "log10_of_the_prefactor_of_exp(−ΔH/RT)_per_s": 21.4}}, "400 °C": {"log10_of_the_rate_per_s": {"ωB97M-V": -13.6, "PBE0-D3(BJ)": -11.2, "r²SCAN-D4": -9.9, "ωB97M(2)": -13.3, "CCSD(T)": -13.0}, "spread_across_methods_in_powers_of_ten": 3.6, "in_ωB97M-V": {"set_by": "the products' parting", "ΔH_kJ_per_mol": 450, "log10_of_the_prefactor_of_exp(−ΔH/RT)_per_s": 21.4}}}, "species": [{"species": "Si(NHiPr)(NMe2)3", "name": "tris(dimethylamino)(isopropylamino)silane", "formula": "C9H26N4Si", "spin": "singlet", "starts_relaxed": {"by the learned potential": 44, "by DFT, until clearly higher": 2}, "in_PBE0-D3(BJ)": {"bonds_to_the_centre": [{"ligand": "NHiPr", "count": 1, "distances_Å": {"Si–N": 1.715}, "bond_order": 0.83, "relaxed_force_constant_N_per_m": 411, "ligand's_intrinsic_charge_e": -0.36}, {"ligand": "NMe2", "count": 3, "distances_Å": {"Si–N": 1.72}, "bond_order": 0.8, "relaxed_force_constant_N_per_m": 414, "ligand's_intrinsic_charge_e": -0.38}], "angles_degrees": {"N–Si–N": [104, 105, 111, 112, 113]}, "centre's_charge_e": {"intrinsic": 1.49, "Bader": 3.16}, "dipole_moment_D": 0.29, "highest_filled_level_eV": -5.85, "orbital_gap_eV": 5.59, "zero_point_energy_kJ_per_mol": 946.5, "entropy_at_298_K_J_per_mol_K": 597, "strongest_harmonic_infrared_bands_[cm⁻¹,km/mol]": [[1023, 381], [1330, 214], [2966, 198], [2974, 429], [3007, 309]], "atoms_Å": "Si 0.000 0.000 0.000; C 3.414 2.101 -0.380; C 2.521 0.953 -0.821; C 2.666 0.685 -2.315; N 1.147 1.201 -0.426; H 4.458 1.916 -0.638; H 3.342 2.253 0.698; H 3.110 3.030 -0.874; H 2.840 0.054 -0.284; H 2.035 -0.153 -2.617; H 2.358 1.563 -2.891; H 3.700 0.454 -2.581; H 0.814 2.113 -0.701; C 0.891 -1.304 2.272; N 0.738 -1.306 0.841; C 1.514 -2.330 0.191; H 0.620 -2.279 2.697; H 1.924 -1.089 2.582; H 0.243 -0.553 2.724; H 1.205 -3.332 0.519; H 2.588 -2.237 0.408; H 1.386 -2.277 -0.891; C -1.396 -2.011 -1.346; N -0.736 -0.732 -1.374; C -1.048 0.031 -2.554; H -2.489 -1.915 -1.427; H -1.068 -2.646 -2.180; H -1.174 -2.533 -0.415; H -0.776 -0.521 -3.463; H -2.119 0.270 -2.624; H -0.492 0.969 -2.560; C -2.512 0.388 1.075; N -1.150 0.843 0.960; C -0.811 1.846 1.936; H -3.214 1.227 0.990; H -2.708 -0.104 2.040; H -2.746 -0.323 0.283; H -1.435 2.741 1.815; H -0.960 1.489 2.967; H 0.232 2.141 1.829"}}, {"species": "Si(NMe2)3", "name": "tris(dimethylamido)silicon", "formula": "C6H18N3Si", "spin": "doublet", "⟨S²⟩_in_ωB97M-V": 0.752, "starts_relaxed": {"by the learned potential": 32, "by DFT, until clearly higher": 1}, "in_PBE0-D3(BJ)": {"bonds_to_the_centre": [{"ligand": "NMe2", "count": 3, "distances_Å": {"Si–N": 1.728}, "bond_order": 0.89, "relaxed_force_constant_N_per_m": 370, "ligand's_intrinsic_charge_e": -0.33}], "angles_degrees": {"N–Si–N": [108, 110]}, "centre's_charge_e": {"intrinsic": 1.02, "Bader": 2.32}, "centre's_intrinsic_spin_population": 0.68, "dipole_moment_D": 0.96, "highest_filled_level_eV": -4.45, "orbital_gap_eV": 3.3, "zero_point_energy_kJ_per_mol": 650.1, "entropy_at_298_K_J_per_mol_K": 510, "strongest_harmonic_infrared_bands_[cm⁻¹,km/mol]": [[1016, 439], [1243, 182], [1325, 171], [2982, 630], [3016, 274]], "atoms_Å": "Si 0.000 0.000 0.000; C -2.294 -1.256 -1.024; N -1.234 -1.208 -0.052; C -1.082 -2.426 0.703; H -3.261 -1.434 -0.537; H -2.355 -0.309 -1.560; H -2.146 -2.060 -1.758; H -0.238 -2.343 1.391; H -0.901 -3.293 0.054; H -1.980 -2.638 1.297; C 0.064 0.941 -2.590; N -0.280 1.191 -1.214; C -0.769 2.521 -0.964; H -0.813 1.019 -3.247; H 0.477 -0.064 -2.700; H 0.816 1.653 -2.955; H -0.973 2.652 0.098; H -1.700 2.715 -1.516; H -0.042 3.284 -1.272; C 1.098 1.516 2.009; N -0.021 0.727 1.562; C -1.047 0.552 2.556; H 1.855 1.578 1.225; H 1.572 1.080 2.899; H 0.791 2.539 2.265; H -0.662 0.051 3.454; H -1.862 -0.047 2.151; H -1.459 1.520 2.874"}}, {"species": "NHiPr", "name": "isopropylaminyl radical", "formula": "C3H8N", "smiles": "CC(C)[NH]", "spin": "doublet", "⟨S²⟩_in_ωB97M-V": 0.754}], "run_times": ["search over shapes, conformers and spins, with the learned potential OrbMol-v2, 3 runs (12 to 40 atoms): 19 to 420 s each on 4 vCPUs (AMD EPYC).", "PBE0-D3(BJ) relaxations and vibrations, in the DFT code, 2 runs (28 to 40 atoms): 95 to 326 s each on 16 vCPUs (AMD EPYC).", "single points in four functionals, with PBE0's charges and bond orders, in the DFT code, 2 runs (28 to 40 atoms): 55 to 285 s each on 16 vCPUs (AMD EPYC).", "PBE0-D3(BJ) relaxations and vibrations, in the DFT code (12 atoms): 43 s on 4 vCPUs (AMD EPYC).", "single points in four functionals, with PBE0's charges and bond orders, in the DFT code (12 atoms): 61 s on 4 vCPUs (AMD EPYC).", "CCSD(T) in a triple-zeta basis, and MP2 in a quadruple-zeta one, in the DFT code, 2 runs (28 to 40 atoms): 60 to 86 s each on one H200.", "CCSD(T) in a triple-zeta basis, and MP2 in a quadruple-zeta one, in the DFT code (12 atoms): 126 s on 8 vCPUs (AMD EPYC).", "PBE0-D3(BJ) single points of the two unrelaxed fragments, in the DFT code (28 atoms): 11 s on 16 vCPUs (AMD EPYC)."]}